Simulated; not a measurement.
{"formula": "ScMgTi2N", "space_group": "P4/mmm", "property": "orbital make-up of the electronic states", "method": {"name": "r²SCAN, with Löwdin's projections of the states", "program": "our DFT code", "known_error": "In our tests on 61 crystals, our DFT code and VASP agreed within 0.05 eV on a centre and 1 point on a share nine times in ten, but another choice of orbitals often changes a share by 10 to 60% of itself, and typically moves a centre by 0.1 eV, or by 0.3 for an early metal's d and 0.7 for a metal's p."}, "notes": ["Our DFT code projects the states on free atoms' orbitals, made orthogonal by Löwdin's method, and our own script averages over energy, so counts and shares are approximate.", "A shell's centre is the mean energy of the middle 80% of its filled states, over all its element's atoms, and its marks are the means around their 10% and 90% points. Its count includes its share of the bonds, so a formally empty shell has one too.", "What a shell has below the lowest energy that is counted, as in the 2s bands of N, O and F, is left out, so its count can be short.", "Energies are from the Fermi level, and states are counted down to −12 eV. A shell may have gaps between its marks, so its centre is a mean and needn't be a level. Weight in a distant band can pull a mark far out, and the centre too.", "Densities of states are of both spins, and are converged to about 5%, except beside narrow peaks and in dips. Those at the Fermi level are averaged over about 0.1 eV, so beside a steep edge they take in its tail.", "The rest of the states lies in shells that aren't named, such as most elements' outer s, or in no orbital, as between the atoms. Most metals' empty p shells aren't projected on, so their neighbours' counts and shares take in part of that weight.", "The d shell of Sc is wide enough to take in part of the neighbours' states, so its weight in the filled states and at the Fermi level can be too high."], "caution": "The crystal's structure or ground state is in some doubt; see the notes after the results.", "structure": {"cell": {"a": 4.208, "c": 4.448}, "sites": [["Sc", "1a", 0, 0, 0], ["Mg", "1c", 0.5, 0.5, 0], ["Ti", "2e", 0, 0.5, 0.5], ["N", "1b", 0, 0, 0.5]], "relaxed_in": "r²SCAN", "starting_structure": "a calculated one from the Alexandria database"}, "values": {"filled_shells": {"Sc 3d": {"electrons_per_atom": 2.0, "centre_eV": -1.71, "lower_mark_eV": -5.0, "upper_mark_eV": -0.4}, "Ti 3d": {"electrons_per_atom": 2.9, "centre_eV": -1.58, "lower_mark_eV": -4.9, "upper_mark_eV": -0.4}, "N 2p": {"electrons_per_atom": 4.2, "centre_eV": -4.94, "lower_mark_eV": -6.0, "upper_mark_eV": -3.8}}, "states_at_the_fermi_level_per_eV_per_atom": 0.43, "mean_states_per_eV_per_atom_in_ranges_from_the_fermi_level": {"−1.5 to 0 eV": 0.78, "−0.3 to 0 eV": 0.38, "0 to 0.3 eV": 0.75, "0 to 1.5 eV": 0.92}, "shares_at_the_fermi_level_percent": {"Ti 3d": 71, "Sc 3d": 21, "N 2p": 1, "the rest": 6}, "states_at_the_fermi_level_per_eV_per_atom_of_its_element": {"Sc 3d": 0.46, "Ti 3d": 0.75, "N 2p": 0.032}}, "ground_state": {"method": "r²SCAN", "program": "our DFT code", "energy_above_hull_meV_per_atom": 96, "magnetic_order": "antiferromagnetic"}, "notes_on_the_results": {"notes": ["Within 1.5 eV of the Fermi level the density of states, per eV and atom and averaged over about 0.1 eV, is highest (1.20) at −1.00 eV. It stays above half of that from −1.68 to −0.48 eV, which reaches beyond those 1.5 eV. Within 1.5 eV of the Fermi level it is lowest (0.35) at −0.10 eV.", "The remaining notes are on the crystal's structure and ground state.", "Only some starts reach its moments, and DFT often gives such a metal moments that the real one lacks, so this one's may not be real."]}, "run_times": {"this_property": ["Our DFT code, r²SCAN single point with density of states (10 atoms, 8×8×8 k-mesh, 15×15×15 k-mesh for the density of states, spin-polarised): 79 s on 16 vCPUs (Intel Xeon)."]}}